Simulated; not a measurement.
{"formula": "BaPd2P2", "space_group": "P4/mmm", "property": "relaxed structure and formation energy", "method": {"name": "r²SCAN", "program": "dft", "known_error": "On compounds other than oxides and halides in our tests, it missed measured formation enthalpies by 0.06 eV per atom and volumes by 1.6% on average. Its competing phases and elements may have used any of our builds. Put on one zero, their energies agreed within 0.13 meV per atom in nine of ten, but about one magnetic run in fifty ended in another state."}, "notes": ["A learned potential took the relaxation's first steps, and DFT finished it. No distortion of lower symmetry was looked for, except any that an order of spins or orbitals brings, so the crystal may be unstable against one.", "The hull is built from a list of measured and predicted phases of these elements, in the same method. Most of those were relaxed by a learned potential and then loosely by DFT, which in a few left the potential's cell as it was.", "In our tests the cohesive energies of 22 transition metals missed by 0.4 eV per atom on average, and a compound carries its elements' errors in proportion.", "The states at the Fermi level are averaged over about 0.1 eV.", "The formation energy is relative to bcc Ba, fcc Pd (ferromagnetic in r²SCAN, unlike the real metal; the moments lower that metal by about 10 meV per Pd atom) and black P (measured enthalpies usually start from red P or else from white P, which lies higher)."], "structure": {"cell": {"a": 4.277, "c": 5.727}, "sites": [["Ba", "1a", 0, 0, 0], ["Pd", "2e", 0, 0.5, 0.5], ["P", "2h", 0.5, 0.5, 0.2931]], "relaxed_in": "r²SCAN", "before_relaxation": {"source": "a calculated one from the Materials Project", "space_group": "P4/mmm", "cell": {"a": 4.281, "c": 5.752}, "sites": [["Ba", "1a", 0, 0, 0], ["Pd", "2e", 0, 0.5, 0.5], ["P", "2h", 0.5, 0.5, 0.2947]]}}, "values": {"formation_energy_eV_per_atom": -0.903, "energy_above_hull_meV_per_atom": 0, "cohesive_energy_eV_per_atom": 4.31, "band_gap_eV": 0.0, "states_at_fermi_level_per_eV_per_atom": 0.2, "unenhanced_sommerfeld_coefficient_mJ_per_K2_per_mol_of_atoms": 0.47, "density_g_per_cm3": 6.53, "volume_Å3_per_atom": 20.95, "magnetic_order": "none", "dimensions_of_bonding": 3, "is_polar": false, "nearest_neighbours_Å": {"P–P": 2.37, "Pd–P": 2.44, "Ba–P": 3.46}, "neighbours": {"Ba": "8 P at 3.46 Å [distorted BaP₈ cube]", "Pd": "4 P at 2.44 Å and 4 Pd at 3.02 Å", "P": "1 P at 2.37 Å, 4 Pd at 2.44 Å and 4 Ba at 3.46 Å"}, "shortest_distances_of_other_pairs_Å": {"Ba–Pd": 3.57}, "lowest_mixture_of_other_formulas": [{"formula": "BaPd2P3", "space_group": "P2_1/c", "share_of_atoms": 0.436, "formation_energy_eV_per_atom": -0.861, "structure_is_by_analogy": true}, {"formula": "BaPdP", "space_group": "P2_1/c", "share_of_atoms": 0.327, "formation_energy_eV_per_atom": -1.107, "structure_is_from": "the Materials Project"}, {"formula": "BaPd8P4", "space_group": "I4/m", "share_of_atoms": 0.236, "formation_energy_eV_per_atom": -0.676, "structure_is_by_analogy": true}], "energy_above_that_mixture_meV_per_atom": -6}, "notes_on_the_results": {"notes": ["Through its 8 P, Ba shares faces with 4 Ba, edges with 4 Ba and 8 Pd, and corners with 16 Pd. Through its 4 P, Pd shares edges with 4 Ba and 6 Pd, and corners with 8 Ba.", "Learned potentials relaxed some other structures of this formula and put them higher, and DFT didn't calculate them, so one may still be lower. The nearest are in space groups I4/mmm and P4/nmm, and are estimated to lie about 45 and 75 meV per atom higher.", "The relaxed crystal is itself among the listed phases, one from the Materials Project, and the Materials Project or the COD lists a sample in its space group.", "No lower state came from starting with parallel spins."]}, "run_times": {"relaxation_and_ground_state": ["r²SCAN single point, 5 runs (5 atoms): from 7 s (294 k-points, light settings) to 12 s (294 k-points, spin-polarised, light settings) on 4 vCPUs (AMD EPYC), summing to 49 s.", "r²SCAN relaxation (5 atoms, 360 k-points, 6 steps): 14 s on 4 vCPUs (AMD EPYC).", "r²SCAN single point with band energies (5 atoms, 567 k-points, bands at 207 k-points): 13 s on 4 vCPUs (AMD EPYC).", "Together these used 5.1 vCPU-minutes."]}}